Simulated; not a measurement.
{"formula": "HgPd3O6", "space_group": "Cmmm", "property": "Bader charges", "method": {"name": "r²SCAN, with Bader's analysis of the density", "program": "our DFT code", "known_error": "In our tests on over 100 crystals, our DFT code's and VASP's mean charges of an element differed by 0.01 e in the median, and by about 0.3 e at most, in perchlorates, where our DFT code's match a calculation with all the electrons."}, "notes": ["Sites are numbered by element in the order of the structure's list, and are given only where an element's atoms differ by 0.05 e or more.", "A Bader charge is not an oxidation state: in a salt it's usually smaller, and in an alloy it also counts how the atoms share the space.", "Our own script averages the atoms' charges, and gives any maximum of the density on a bond between two like atoms of a non-metal or metalloid to those atoms.", "The values leave out spin–orbit coupling."], "caution": "The crystal's structure or ground state is in some doubt; see the notes after the results.", "structure": {"cell": {"a": 7.278, "b": 10.327, "c": 3.107}, "sites": [["Hg", "2a", 0, 0, 0], ["Pd", "2b", 0.5, 0, 0], ["Pd", "4f", 0.25, 0.25, 0.5], ["O", "4j", 0, 0.1708, 0.5], ["O", "8p", 0.2024, 0.3711, 0]], "relaxed_in": "r²SCAN", "starting_structure": "a calculated one from the Open Quantum Materials Database"}, "values": {"mean_charges_e": {"Hg": 1.12, "Pd": 1.33, "O": -0.85}, "charges_of_unlike_sites_e": {"Pd1": 1.01, "Pd2": 1.49}, "mean_basin_volumes_Å3": {"Hg": 16.4, "Pd": 12.7, "O": 10.4}}, "ground_state": {"method": "r²SCAN", "program": "our DFT code", "energy_above_hull_meV_per_atom": 0, "magnetic_order": "none"}, "notes_on_the_results": {"notes": ["The remaining notes are on the crystal's structure and ground state.", "In r²SCAN, a gap as narrow as this crystal's is often half the real one, or less."]}, "run_times": {"this_property": ["Our DFT code, r²SCAN single point with Bader charges (10 atoms, 300 k-points): 11 s on 4 vCPUs (Intel Xeon)."]}}